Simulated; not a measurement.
{"series": "Knocking atoms off bare TiN(100), then modified (added Cl: 12 in the cell, or 16.8 per nm²), along the normal", "what_changes": "the kicked atoms", "about": "These values are gathered from the members' own records, and the series may have further members that aren't given here. A pair of members is compared in the methods that have both. The methods disagree on it if two put it in opposite orders, each by more than any stated margin, and it's otherwise too close to tell if one is within that margin. Signs are counted likewise. A percentage is null where the mean size is within the margin. Agreement between methods doesn't show that they're right.", "quantities": [{"quantity": "the frozen removal energy, in eV", "methods_and_checks": ["In VASP, on few k-points. The energy to take the kicked atoms far away with every atom frozen, theirs and the slab's, as single points on the r²SCAN structure. The slab and the free atoms are each neutral, and each the lowest that a few starting spins led to. The other methods start from r²SCAN's electronic states, and only rVV10 has long-range dispersion. Nothing relaxes, so it's more than a desorption energy. It can't be measured."], "members": [{"member": "Cl from atom 67, with 1 bond to Ti", "note": "Its own record lists doubts.", "r²SCAN": 4.03, "r²SCAN+rVV10": 4.21, "PBEsol": 4.21, "RPBE": 3.57}, {"member": "TiCl₃ from atom 55, with 3 bonds to Cl", "note": "Its own record lists doubts.", "r²SCAN": 2.85, "r²SCAN+rVV10": 3.38, "PBEsol": 3.08, "RPBE": 1.72}], "agreement": {"margin": 0.1, "all methods": {"on_each_member's_sign": {"agree": 2, "disagree": 0}, "on_each_pair's_order": {"agree": 1, "disagree": 0}}, "r²SCAN+rVV10 against r²SCAN": {"on_each_member's_sign": {"agree": 2, "disagree": 0}, "on_each_pair's_order": {"agree": 1, "disagree": 0}, "mean_difference": 0.355, "mean_absolute_difference_as_percent_of_the_mean_size": 10.3, "mean_absolute_difference_in_changes_between_members_as_percent_of_their_mean_size": 29.7}, "PBEsol against r²SCAN": {"on_each_member's_sign": {"agree": 2, "disagree": 0}, "on_each_pair's_order": {"agree": 1, "disagree": 0}, "mean_difference": 0.205, "mean_absolute_difference_as_percent_of_the_mean_size": 6.0, "mean_absolute_difference_in_changes_between_members_as_percent_of_their_mean_size": 4.2}, "RPBE against r²SCAN": {"on_each_member's_sign": {"agree": 2, "disagree": 0}, "on_each_pair's_order": {"agree": 1, "disagree": 0}, "mean_difference": -0.795, "mean_absolute_difference_as_percent_of_the_mean_size": 23.1, "mean_absolute_difference_in_changes_between_members_as_percent_of_their_mean_size": 56.8}}}]}